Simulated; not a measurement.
{"formula": "PbInGaF6", "space_group": "P312", "property": "refractive index and optical absorption", "method": {"name": "r²SCAN by independent particles, moved to HSE06's gap, without excitons, local fields, phonons or spin–orbit coupling", "program": "dft", "known_error": "In our tests on 54 crystals with direct gaps over 1.2 eV, it missed the refractive index measured below the gap by 3% on average, while Abbe numbers were about a quarter too high, and absorption near the edge was often only half the measured."}, "notes": ["If p, d or f levels of Pb form a band edge, spin–orbit coupling mixes them, which can brighten a weak or forbidden transition, though not one that parity forbids, and can shrink the spread between polarisations.", "The onsets share the error of HSE06's gap. In our tests on ten halides of Tl or Pb, HSE06 without spin–orbit coupling missed the measured gap by 0.3 eV on average, either way.", "In our tests on five halides of Tl or Pb, HSE06's gap with the coupling was 0.4 to 1.0 eV narrower than the measured one.", "The remaining notes are on the crystal's structure and ground state.", "Without spin–orbit coupling, the gap in r²SCAN of a halide of Tl or Pb is typically about 10% too narrow.", "With spin–orbit coupling a gap in r²SCAN is usually too narrow, so it needn't be nearer the real one than the gap without."], "caution": "Some of these results are doubtful; see the notes after them.", "values": {"refractive_index_at_long_wavelengths": 1.69, "electronic_permittivity": 2.87, "refractive_index_at_589_nm": 1.74, "refractive_index_at_589_nm_by_polarisation": {"across c": 1.75, "along c": 1.72}, "birefringence_at_long_wavelengths": 0.03, "birefringence_at_589_nm": 0.029, "abbe_number": 21, "onset_of_direct_absorption_at_1_per_μm_eV": 4.41, "onset_above_band_gap_eV": 0.18, "onset_of_direct_absorption_at_10_per_μm_eV": 4.43, "direct_absorption_at_589_nm_per_μm": 0, "efficiency_of_an_ideal_solar_cell_0.5_μm_thick_by_direct_absorption_percent": 0.0}, "structure": {"cell": {"a": 5.991, "c": 5.311}, "sites": [["Pb", "1a", 0, 0, 0], ["In", "1d", "1/3", "2/3", 0.5], ["Ga", "1e", "2/3", "1/3", 0], ["F", "6l", 0.4, 0.0747, 0.7976]], "relaxed_in": "r²SCAN", "starting_structure": "a calculated one from the Alexandria database"}, "ground_state": {"method": "r²SCAN", "program": "dft", "energy_above_hull_meV_per_atom": 93, "magnetic_order": "none"}, "notes_on_the_results": {"notes": ["Every transition is moved up by 0.69 eV, which makes the least direct gap 4.41 eV, as in HSE06. The band gap in HSE06 is 4.23 eV, and without phonons nothing is absorbed between the two.", "The transition across r²SCAN's least direct gap, at L, is weak: its Kane energy 2|p|²/m is 0.70 eV, as a mean over polarisations (1.0 across c and 0.00 along c). The first transition at that point whose mean Kane energy is 1 eV or more lies 0.87 eV higher. But absorption is strong just above that gap, so the transition across the least direct gap doesn't describe the edge.", "Some polarisation reaches 1 per μm at 4.41 eV, and at 4.51 eV all of them do, a spread of 0.10 eV. By axis, it is first reached at 4.41 eV across c and 4.51 eV along c.", "Up to 11 eV, the mean ε₂, smoothed by 0.1 eV, has peaks of 2.7 at 5.4 eV, 3.4 at 6.7 eV, 2.3 at 8.0 eV and 2.6 at 8.6 eV.", "Spin–orbit coupling, which is left out, narrows the least direct gap by 0.30 eV, and may move the onsets by as much."]}, "run_times": {"this_property": ["HSE06 single point with band energies (9 atoms, 4×4×4 k-mesh, bands at 2 k-points): 30 s on 16 vCPUs (Intel Xeon).", "r²SCAN single point with independent-particle optics (9 atoms, 150 k-points, 75 bands, k·p interpolation between the k-points): 44 s on 4 vCPUs (Intel Xeon).", "r²SCAN single point with independent-particle optics (9 atoms, 150 k-points, 1 k-point for the optics, 19 empty bands): 22 s on 4 vCPUs (Intel Xeon).", "Together these used 12 vCPU-minutes."]}}